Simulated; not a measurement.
{"formula": "Sr4Fe3MoO12", "space_group": "P4/mmm", "property": "electric field gradients and quadrupole couplings", "method": {"name": "r²SCAN+U (U = 2.5 eV on Fe and 2.7 eV on Mo)", "program": "dft", "known_error": "In our tests on 74 crystals, none a known magnet or with a U, 83 quadrupole couplings lay typically 10% from the measured ones, but small ones can be far off, and in four salts with nearly degenerate d orbitals Fe's Mössbauer splittings were mostly 1.6 to 3 times too large."}, "notes": ["The gradients are for atoms at rest. Vzz is the tensor's principal value of largest size. A coupling is the size of eQVzz/h, for the isotope's tabulated quadrupole moment Q (Stone, IAEA, INDC(NDS)-0833, 2021). A site's number counts its element's sites in the structure's order.", "The gradients are those of the magnetic state, whose order, uneven filling of the orbitals or slight distortion can give a site a gradient or an asymmetry that the structure's symmetry forbids. Where it makes a site's atoms differ, the largest is given. An NQR line leaves out the hyperfine field of that order, which would split it.", "The remaining notes are on the crystal's structure and ground state.", "In our tests on oxides, the gap in r²SCAN with a U missed measured ones by 0.5 eV on average, and was about as often too wide as too narrow.", "r²SCAN+U can choose the wrong magnetic order, or give one to a crystal that really has none."], "caution": "The crystal's structure or ground state is in some doubt; see the notes after the results.", "values": {"sites": {"Sr": {"Vzz_1e21_V_per_m2": -1.78, "asymmetry": 0.17, "isotope": "87Sr", "quadrupole_coupling_size_MHz": 13.1, "highest_NQR_line_MHz": 2.18}, "Fe1": {"Vzz_1e21_V_per_m2": -5.23, "asymmetry": 0.0}, "Fe2": {"Vzz_1e21_V_per_m2": -2.95, "asymmetry": 0.0}, "Fe3": {"Vzz_1e21_V_per_m2": 2.88, "asymmetry": 0.0}, "Mo": {"Vzz_1e21_V_per_m2": -0.95, "asymmetry": 0.0, "isotope": "95Mo", "quadrupole_coupling_size_MHz": 0.504, "highest_NQR_line_MHz": 0.151}, "O1": {"Vzz_1e21_V_per_m2": 6.02, "asymmetry": 0.0, "Vzz_axis": "along c (towards a neighbouring Fe)", "isotope": "17O", "quadrupole_coupling_size_MHz": 3.73, "highest_NQR_line_MHz": 1.12}, "O2": {"Vzz_1e21_V_per_m2": 2.49, "asymmetry": 0.0, "Vzz_axis": "along c (along its bonds to Fe and Mo)", "isotope": "17O", "quadrupole_coupling_size_MHz": 1.54, "highest_NQR_line_MHz": 0.462}, "O3": {"Vzz_1e21_V_per_m2": 9.47, "asymmetry": 0.11, "Vzz_axis": "at right angles to c (towards a neighbouring Fe)", "isotope": "17O", "quadrupole_coupling_size_MHz": 5.86, "highest_NQR_line_MHz": 1.75}, "O4": {"Vzz_1e21_V_per_m2": 2.61, "asymmetry": 0.08, "Vzz_axis": "at right angles to c (along its bonds to Fe and Mo)", "isotope": "17O", "quadrupole_coupling_size_MHz": 1.61, "highest_NQR_line_MHz": 0.484}}}, "structure": {"cell": {"a": 5.517, "c": 7.929}, "sites": [["Sr", "4i", 0, 0.5, 0.236], ["Fe", "1a", 0, 0, 0], ["Fe", "1b", 0, 0, 0.5], ["Fe", "1c", 0.5, 0.5, 0], ["Mo", "1d", 0.5, 0.5, 0.5], ["O", "2g", 0, 0, 0.2476], ["O", "2h", 0.5, 0.5, 0.2606], ["O", "4j", 0.2577, 0.2577, 0], ["O", "4k", 0.2565, 0.2565, 0.5]], "relaxed_in": "r²SCAN+U (U = 2.5 eV on Fe and 2.7 eV on Mo)", "starting_structure": "a calculated one from the Materials Project"}, "ground_state": {"method": "r²SCAN+U", "program": "dft", "energy_above_hull_meV_per_atom": 8, "magnetic_order": "ferrimagnetic"}, "notes_on_the_results": {"notes": ["By Löwdin's projections, O1's p orbital along the axis of Vzz holds 1.62 electrons, and the two across it 1.73 each on average; O3's p orbital along the axis of Vzz holds 1.55 electrons, and the two across it 1.75 each on average; O4's p orbital along the axis of Vzz holds 1.63 electrons, and the two across it 1.68 each on average. These counts move charge from anions to cations, so they compare only between sites with like neighbours, and to about 0.03 electron. In our tests an imbalance of under 0.2 electron followed the gradient poorly.", "The remaining notes are on the crystal's structure and ground state.", "The electrons with a U may settle in several states, and this is the lowest that a search found in this cell."]}, "run_times": {"this_property": ["r²SCAN+U single point with electric field gradients (20 atoms, 192 k-points, spin-polarised): 30 s on 16 vCPUs (AMD EPYC).", "r²SCAN+U single point (20 atoms, 192 k-points, spin-polarised): 22 s on 16 vCPUs (AMD EPYC).", "Together these used 14 vCPU-minutes."]}}